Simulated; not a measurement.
{"fragment": "SiH2I2", "formula": "SiH2I2", "face": "Mo(111)", "about": "Part of a network of reactions for the thermal atomic layer deposition of Mo on itself. The slab was cut from the crystal at rev-vdW-DF2's lattice (a = 3.149 Å), and is 9.7 Å thick, with its lowest 50% of atoms held. In rev-vdW-DF2 its surface energy is 8% above that of the lowest face that was tried, (110). In rev-vdW-DF2's tests of this slab with Cl, CO and an adatom, a finer k-mesh than the energies' moved an energy of adsorption by up to 0.03 eV (1.5%), a wider cell (where the site was the same) by 0.010 eV (0.6%), and more held layers by 0.06 eV (3.7%), where the percentages are of those energies' mean size.", "method": "Plane-wave PAW DFT. rev-vdW-DF2 made the structures and vibrations, from starts that learned potentials proposed, and r²SCAN+rVV10, optB88-vdW and RPBE are single points on those structures. optB88-vdW is close kin to rev-vdW-DF2, so their agreement shows little, and RPBE has no dispersion, so it binds large fragments too weakly. A star marks what is adsorbed. Each fragment is alone in its cell on a clean face, where a film that grows is crowded and rough. Energies are electronic, with no zero-point energy unless they say so. The slab is Mo84, with its lowest 42 atoms held, in a cell of 1.20 nm² by 30 Å, with a dipole correction. Its k-mesh is 2×2 shifted for structures and 3×3 shifted for energies, which are extrapolated from a Gaussian smearing of 0.2 eV. Each energy had a search for lower electronic states. rev-vdW-DF2's also tested for a magnet, and the other methods have spin only where it found one. Free molecules and solids were relaxed in rev-vdW-DF2 too, in cells and meshes of their own, and each method has one cutoff for them and the slab. Atoms count as bonded within 1.22 times the sum of their covalent radii plus 0.1 Å, and hollows of different stacking aren't told apart. Wavenumbers are with the slab held still, so by the reduced mass the stretch of a bond to one of its atoms is too low, by up to about half where that atom is much the lighter.", "search": "The learned potential PET-MAD relaxed 112 starts, which were made by bringing the free molecule down onto the face, so a form that lies behind a barrier isn't among them. It then tried 64 changes to the lowest. Another learned potential relaxed 144 more starts. DFT relaxed 5 of the proposed structures.", "known_errors": ["Against 9 binding energies of H, O and small molecules on Ru, Rh and Ir, derived from measurements, the mean absolute error was 0.33 eV (29% of the mean size) in rev-vdW-DF2, 0.49 (43%) in r²SCAN+rVV10, 0.33 (29%) in optB88-vdW and 0.29 (25%) in RPBE. In rev-vdW-DF2, all of them were too strong. RPBE's error is mostly that of NH₃ and two alkanes, which it binds too weakly or not at all. In rev-vdW-DF2, 7 differences between them of over 0.2 eV (0.61 on average) were 25% off, and 100% had the right sign. So rev-vdW-DF2 missed our pass mark (0.2 eV and 25%, with differences under 50% off and 85% right in sign). Trends between faces are barely tested. No measured case had a halogen, a precursor or a large ligand, or was on Mo or a compound.", "A random 75 early fragments were searched again, about three times as hard and from another seed. In rev-vdW-DF2 that found a state over 0.1 eV lower (3% of a mean formation energy) in 6 of them, by at most 0.8 eV. The larger ones among them had had about 50 to 65 starts on PET-MAD, where later ones have 112."], "first_starts_that_became_something_else_on_PET-MAD": {"SiH* + H* + 2 I*": 56, "2 H* + 2 I* + Si*": 28, "SiH2* + 2 I*": 13, "SiHI* + H* + I*": 4, "others": 1}, "adsorption_energy_eV": {"reaction": "SiH2I2(g) → SiH2I2*", "rev-vdW-DF2": -1.27, "r²SCAN+rVV10": -1.37, "optB88-vdW": -1.34, "RPBE": -0.21, "range": "1.16 eV, 111% of their mean size (0.10 eV without RPBE)", "signs": "agree"}, "formation_energy_eV": {"reaction": "2 HI(g) + SiH4(g) → SiH2I2* + 2 H2(g)", "rev-vdW-DF2": -2.61, "r²SCAN+rVV10": -2.78, "optB88-vdW": -2.7, "RPBE": -1.43, "range": "1.35 eV, 57% of their mean size (0.17 eV without RPBE)", "signs": "agree"}, "desorption": {"about": "Whole, by detailed balance with an ideal gas, assuming that every collision sticks with no barrier, on 15 sites a nm². It may react sooner. The adsorbate's atoms vibrate harmonically on a rigid slab, with imaginary modes and those under 50 cm⁻¹ raised to that, which understates the entropy of what is loosely bound.", "°C": [200, 300, 400], "rev-vdW-DF2_zero_point_change_on_adsorbing_eV": -0.06, "free_energy_of_adsorption_at_10_Pa_eV": {"rev-vdW-DF2": [-0.07, 0.18, 0.43], "r²SCAN+rVV10": [-0.17, 0.08, 0.33], "optB88-vdW": [-0.13, 0.12, 0.36]}, "log10_rate_constant_per_s": {"rev-vdW-DF2": [3.0, 5.2, 6.8], "r²SCAN+rVV10": [1.9, 4.4, 6.0], "optB88-vdW": [2.3, 4.7, 6.3], "range": [1.1, 0.8, 0.8]}, "unbound_at_this_structure_or_too_weakly_bound_for_a_rate_in": ["RPBE"]}, "in_rev-vdW-DF2": {"bonded": "I to 1 Mo (×2); H to 1 Mo", "bonds_to_the_slab_Å": {"I1–Mo(s)": [2.86], "H3–Mo(s)": [2.14], "I5–Mo(s)": [2.85]}, "own_bonds_Å": {"I1–Si2": 2.56, "Si2–H3": 1.54, "Si2–H4": 1.51, "Si2–I5": 2.56}, "bader_charge_e": -0.24, "bader_charges_e": {"I1": -0.38, "Si2": 1.77, "H3": -0.63, "H4": -0.62, "I5": -0.38}, "work_function_eV": {"clean": 4.27, "with_it": 3.84}, "d_band_centre_of_the_bonded_atoms_when_clean_eV": -0.1, "largest_move_of_a_slab_atom_Å": 0.05, "wavenumbers_cm-1": "14 19 27 51 76 77 128 201 253 313 453 569 731 1810 2062", "structure_Å": "I1 0.00 0.00 2.85; Si2 0.71 -2.45 3.07; H3 0.05 -3.21 1.91; H4 0.25 -2.99 4.40; I5 3.24 -2.80 2.85; Mo(s) 0.28 0.46 0.04; Mo(s) -0.57 -3.96 0.01; Mo(s) 3.67 -2.49 0.05"}, "doubts": ["Some of these results are doubtful; see the notes after them."], "notes_on_the_results": {"doubts": ["In DFT 3 of its 5 starts didn't stay whole, and the lowest of those became SiH* + H* + 2 I*, so this minimum may be a high and short-lived one, whose energy is no guide to how strongly the face binds it."]}, "run_times": ["a search for a fragment's poses with the learned potential PET-MAD (89 atoms): 832 s on 16 vCPUs (AMD EPYC).", "relaxations with a learned potential, and not DFT (89 atoms): 44 s on one shared H100.", "rev-vdW-DF2 relaxation of a slab, 6 runs (84 to 89 atoms): 71 to 1,102 s each on 16 vCPUs (AMD EPYC, Intel Xeon).", "rev-vdW-DF2 single point on a slab, with a search for lower electronic states, 3 runs (84 to 89 atoms): 34 to 2,894 s each on 16 vCPUs (AMD EPYC, Intel Xeon).", "r²SCAN+rVV10 single point on a slab, with a search for lower electronic states, 2 runs (84 to 89 atoms): 339 to 525 s each on 16 vCPUs (AMD EPYC).", "optB88-vdW single point on a slab, with a search for lower electronic states, 2 runs (84 to 89 atoms): 317 to 339 s each on 16 vCPUs (Intel Xeon).", "RPBE single point on a slab, with a search for lower electronic states, 2 runs (84 to 89 atoms): 67 to 166 s each on 16 vCPUs (AMD EPYC, Intel Xeon).", "rev-vdW-DF2 force constants of an adsorbate by finite differences in the DFT code (89 atoms): 808 s on 16 vCPUs (AMD EPYC)."]}